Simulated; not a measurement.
{"formula": "Mg2SiS4", "space_group": "I-42m", "property": "orbital make-up of the electronic states", "method": {"name": "r²SCAN, with Löwdin's projections of the states", "program": "our DFT code", "known_error": "In our tests on 61 crystals, our DFT code and VASP agreed within 0.05 eV on a centre and 1 point on a share nine times in ten, but another choice of orbitals often changes a share by 10 to 60% of itself, and typically moves a centre by 0.1 eV, or by 0.3 for an early metal's d and 0.7 for a metal's p."}, "notes": ["Our DFT code projects the states on free atoms' orbitals, made orthogonal by Löwdin's method, and our own script averages over energy, so counts and shares are approximate.", "A shell's centre is the mean energy of the middle 80% of its filled states, over all its element's atoms, and its marks are the means around their 10% and 90% points. Its count includes its share of the bonds, so a formally empty shell has one too.", "Energies are from the valence-band top, and states are counted down to −17 eV. A shell may have gaps between its marks, so its centre is a mean and needn't be a level. Weight in a distant band can pull a mark far out, and the centre too.", "The shares of the highest filled and the lowest empty state are means over any states that are degenerate with them. Those within 0.3 eV can differ, since a flatter band nearby can outweigh that state.", "The remaining notes are on the crystal's structure and ground state.", "The gap in r²SCAN is typically 20 to 30% too narrow, by our tests."], "caution": "Some of these results are doubtful; see the notes after them.", "structure": {"cell": {"a": 5.913, "c": 9.379}, "sites": [["Mg", "4d", 0, 0.5, 0.25], ["Si", "2a", 0, 0, 0], ["S", "8i", 0.2193, 0.2193, 0.115]], "relaxed_in": "r²SCAN", "starting_structure": "a calculated one from the Alexandria database"}, "values": {"filled_shells": {"Si 3p": {"electrons_per_atom": 2.2, "centre_eV": null, "lower_mark_eV": null, "upper_mark_eV": -2.6}, "S 3p": {"electrons_per_atom": 5.0, "centre_eV": -1.83, "lower_mark_eV": -4.3, "upper_mark_eV": -0.3}}, "shares_within_0.3_eV_of_the_valence_band_top_percent": {"S 3p": 98, "the rest": 2}, "shares_within_0.3_eV_of_the_conduction_band_bottom_percent": {"S 3p": 23, "Si 3p": 14, "the rest": 64}, "shares_of_the_highest_filled_state_percent": {"S 3p": 98, "the rest": 2}, "shares_of_the_lowest_empty_state_percent": {"Si 3p": 27, "S 3p": 14, "the rest": 59}}, "ground_state": {"method": "r²SCAN", "program": "our DFT code", "energy_above_hull_meV_per_atom": 53, "magnetic_order": "none"}, "notes_on_the_results": {"notes": ["Part of Si 3p lies far down, among the s bands, which pull its lower mark down to −12.0 eV, and can pull its centre too, which comes out at −6.40 eV, so neither is given as a value.", "The rest of the states lies in shells that aren't named, such as most elements' outer s, or in no orbital, as between the atoms. At the conduction-band bottom it is so large that the named shells are a poor description. Most metals' empty p shells aren't projected on, so their neighbours' counts and shares take in part of that weight.", "The remaining notes are on the crystal's structure and ground state.", "The crystal lies 53 meV per atom above another structure of this formula, one from the Materials Project in space group Pnma."]}, "run_times": {"this_property": ["Our DFT code, r²SCAN single point with density of states (7 atoms, 6×6×6 k-mesh, 12×12×12 k-mesh for the density of states): 10 s on 16 vCPUs (AMD EPYC)."]}}